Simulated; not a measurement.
{"formula": "Ca2InGa", "space_group": "P4/mmm", "property": "optical response and colour of a metal", "method": {"name": "r²SCAN", "program": "dft", "known_error": "In our tests on 21 metals, its reflectance near 633 nm missed the measured one by 4 percentage points in the median, but by 19 to 28 in copper, TiN and AuAl₂, and in an earlier test by 38 in VN."}, "notes": ["The spectrum is that of independent particles, without local fields or spin–orbit coupling. The free electrons' damping isn't calculated, but taken as 0.1 eV. The transitions between bands are smeared by 0.1 eV, and their lifetimes, which would smooth peaks and dips, are left out.", "A reflectance is a flat surface's at normal incidence, and the colour is that of its mirror reflection in daylight. They and ε are means over polarisations. The film is free-standing and has that mean ε, and the sunlight is AM1.5G. The sphere is far smaller than the wavelength, and a value for a range is a mean over photon energy. The dip is the lowest clear local minimum from 390 to 750 nm, and its place is only rough.", "The lowest plasmon is taken as the first energy at which ε₁ rises through zero with an ε₂ under 2, or under 5 if that zero is sharp. The strongest peak of energy loss can lie far higher. Over 8 eV ε₁ often grazes zero, so the plasmon can be many eV wide, and another zero could have counted. Its energy hasn't been tested against measurement."], "values": {"unscreened_plasma_energy_of_free_electrons_eV": 6.51, "polarisation_of_plasmon_and_onset": "none, as they are those of the mean ε", "lowest_plasmon_eV": 10.93, "interband_onset_eV": null, "reflectance_percent": {"450 nm": 55, "550 nm": 61, "633 nm": 72, "650 nm": 72}, "permittivity_at_633_nm": {"ε1": -13, "ε2": 11}, "dip_in_reflectance": {"wavelength_nm": 490, "reflectance_percent": 46}, "interband_ε2": {"0.5 eV": 6.5, "0.75 eV": 7.4, "1 eV": 12, "1.25 eV": 18, "1.5 eV": 20, "2 eV": 9.4, "3 eV": 8.6, "5 eV": 4.8}, "plasmonic_quality_−ε1/ε2_at_633_nm": 1.2, "colour_CIELAB": {"L*": 83, "a*": 9, "b*": 8, "C*": 12}, "sunlight_absorbed_by_an_opaque_piece_percent": 31, "daylight_through_a_10_nm_film_percent": 42, "width_of_hyperbolic_range_eV": 0.0, "absorption_of_a_small_sphere_in_water_um2_per_um3": {"400 to 700 nm": 25, "700 to 1350 nm": 5.6}, "mean_interband_ε2_from_800_to_2500_nm": 13}, "structure": {"cell": {"a": 5.303, "c": 3.756}, "sites": [["Ca", "2e", 0, 0.5, 0.5], ["In", "1a", 0, 0, 0], ["Ga", "1c", 0.5, 0.5, 0]], "relaxed_in": "r²SCAN", "starting_structure": "a calculated one from the Alexandria database"}, "ground_state": {"method": "r²SCAN", "program": "dft", "energy_above_hull_meV_per_atom": 49, "magnetic_order": "none"}, "notes_on_the_results": {"notes": ["With the transitions between bands, the lowest plasmon lies at 10.93 eV, where the mean ε₁ rises through zero and ε₂, with the free electrons' part, is 0.31.", "Up to 8 eV, the mean ε₂ of the transitions between bands has local peaks of 21 at 1.4 eV, 11 at 2.7 eV and 5.6 at 5.2 eV. It is already over 1 at 0.3 eV, the lowest energy that is looked at, so no onset is given. A clear window, in which it stays under 1 just above the plasmon, is looked for only where the plasmon lies under 5 eV.", "Between 0.5 and 5 eV, a small sphere of it in water absorbs with its most prominent peak at 4.28 eV, where its cross-section for each volume is 102 μm² per μm³ and ε is −2.2 + 4.0i. The sphere's plasmon needs ε₁ near −3.5 and a small ε₂."]}, "run_times": {"this_property": ["r²SCAN single point with independent-particle optics (4 atoms, 512 k-points, 64 bands, k·p interpolation between the k-points): 51 s on 4 vCPUs (AMD EPYC)."]}}